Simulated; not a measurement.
{"property": "migration barrier of a dopant or an impurity", "host": "ZrO2", "host_structure": "monoclinic", "guest": "Sb", "defect": "interstitial Sb", "charge": -1, "unpaired_electrons": 0, "choice_of_charge": "A rough first look in r²SCAN tried the charges +5, +3, +1 and −1. This one was taken as the lowest of those over part of the gap. It needn't be the stable one at a given Fermi level.", "definition": "The highest point of the lowest path that was found on which the guest can travel without end in at least one direction, counted from the defect's lowest form (a form is a relaxed local minimum), at a fixed charge and spin. As for diffusion in equilibrium, the path needn't pass through that form, though a guest that starts there has to get out of it first. The guest may take a host atom's site while that atom stays beside it (within 3.3 Å for the lowest form, unless the path has a lower one, and about 4.7 Å on the way, or 0.3 Å more in the larger cell). It leaves out the energy to form the defect, and any trapping at others.", "method": "Plane-wave PAW DFT in our DFT code, on the host's r²SCAN lattice, with the supercell fixed and all atoms free. Forms were relaxed from many starts and joined by climbing-image elastic bands, in r²SCAN at 420 eV, in 96 sites with one mean-value k-point. The search then went on from its low forms and hops in 240 sites with the Γ point. In all it took 190 relaxations and 148 bands in r²SCAN. r²SCAN's barrier is from single points on the deciding structures, at 520 eV with one mean-value k-point. HSE06's adds to each of those the change from r²SCAN to HSE06 in the 96-site cell, where both relaxed the forms and the bands. HSE06 had no search of its own. The barrier has no spin polarisation. Single points at 420 eV, with the searches' k-points, then tested the lowest form and the highest saddle against r²SCAN's triplet and, if that lay under 2.5 eV above, against a start with opposite spins. Warnings about magnetism can come from those. A charged cell has a uniform background, and no correction, which would nearly cancel in a barrier. There is no zero-point, thermal, spin–orbit or added dispersion term.", "known_errors": "Against measured barriers of interstitials, r²SCAN missed 13 in covalent semiconductors, mostly silicon, by 0.11 eV on average (at worst 0.75 too low); 5 of H, Li and He in TiO₂, SnO₂ and In₂O₃ by 0.42 eV on average (at worst 1.15 too low); and 10 loosely measured ones, most in nitrides, by 0.43 eV on average (at worst 1.15 too low). HSE06 did about as well. None was of a halogen or in HfO₂, ZrO₂ or Al₂O₃, and a measured barrier can include trapping or be along a harder direction. The search can miss a lower form or path. A second one, with other random starts and twice the effort, moved 3 of 97 barriers by over 0.1 eV. VASP, on the same structures, came within 0.02 eV of 18 r²SCAN barriers of closed-shell defects in hosts with a gap, on average, and 0.11 at worst.", "migration_barrier_eV": {"r2SCAN": 1.68, "HSE06": 1.71}, "r2SCAN_barrier_is_for_travel": "within the (1 0 0) plane", "directions": {"about": "These are r²SCAN's as relaxed, and those by extent count from form A. Directions and planes are in the conventional cell, and stand for their equivalents, which together may span more dimensions than one path does. All but the lowest had a lighter search, and so are upper bounds.", "r2SCAN_barriers_by_extent_of_travel_eV": {"within the (1 0 0) plane": 1.67, "in all three dimensions": 2.37}}, "path": {"about": "Structures and energies here are r²SCAN's as relaxed, before the final single points, and energies count from form A. A letter stands for all of a form's copies by symmetry, and a hop may be taken either way. Up to five of the lowest forms are listed, with those on the path. Other atoms than those named may lie well off their sites.", "forms": {"A": {"r2SCAN_energy_eV": 0.0, "is": "Sb between the sites. Nearest to the guest are 2 O at 2.19 to 2.21 Å, 1 Zr at 2.57 Å and 1 O at 2.63 Å."}, "B": {"r2SCAN_energy_eV": 0.06, "is": "Sb between the sites. Nearest to the guest are 2 O at 2.20 to 2.29 Å and 2 Zr at 2.61 to 2.68 Å."}, "C": {"r2SCAN_energy_eV": 0.08, "is": "Sb between the sites. Nearest to the guest are 2 O at 2.21 to 2.24 Å, 2 O at 2.63 to 2.66 Å and 2 Zr at 2.64 to 2.66 Å."}, "D": {"r2SCAN_energy_eV": 0.2, "is": "Sb between the sites. Nearest to the guest are 2 O at 2.18 to 2.19 Å and 2 Zr at 2.63 Å."}, "E": {"r2SCAN_energy_eV": 0.4, "is": "Sb between the sites, with a displaced O atom 2.1 Å from it. Nearest to the guest are 1 O at 2.13 Å, 1 O at 2.43 Å and 1 Zr at 2.58 Å."}, "F": {"r2SCAN_energy_eV": 0.68, "is": "Sb between the sites, with a displaced Zr atom 2.8 Å from it. Nearest to the guest are 1 O at 2.11 Å and 1 O at 2.32 Å."}, "G": {"r2SCAN_energy_eV": 0.91, "is": "Sb between the sites, with a displaced Zr atom 2.7 Å from it. Nearest to the guest are 1 O at 2.08 Å and 1 O at 2.29 Å."}, "H": {"r2SCAN_energy_eV": 1.28, "is": "Sb between the sites, with a displaced Zr atom 2.7 Å from it. Nearest to the guest are 2 O at 2.12 to 2.21 Å and 1 Zr at 2.60 Å."}}, "hops": [{"hop": 1, "between": ["A", "F"], "largest_moves": "Sb by 1.7 Å and Zr by 1.5 Å", "r2SCAN_energies_along_it_eV": [0.0, 0.27, 1.0, 1.55, 1.19, 0.87, 0.72, 0.69, 0.68]}, {"hop": 2, "between": ["F", "H"], "largest_moves": "Sb by 1.3 Å", "r2SCAN_energies_along_it_eV": [0.68, 0.7, 0.93, 1.45, 1.28]}, {"hop": 3, "between": ["G", "H"], "largest_moves": "O by 1.5 Å and Sb by 1.0 Å", "r2SCAN_energies_along_it_eV": [0.91, 1.04, 1.42, 1.67, 1.51, 1.38, 1.32, 1.28], "is_the_highest": true}, {"hop": 4, "between": ["C", "G"], "largest_moves": "Zr by 1.7 Å and Sb by 1.6 Å", "r2SCAN_energies_along_it_eV": [0.08, 0.15, 0.82, 1.03, 1.06, 0.96, 0.91]}, {"hop": 5, "between": ["C", "D"], "largest_moves": "O by 0.8 Å and Sb by 0.6 Å", "r2SCAN_energies_along_it_eV": [0.08, 0.11, 0.18, 0.2, 0.2]}, {"hop": 6, "between": ["A", "B"], "largest_moves": "Sb by 1.5 Å and O by 1.4 Å", "r2SCAN_energies_along_it_eV": [0.0, 0.13, 0.12, 0.22, 0.12, 0.06]}, {"hop": 7, "between": ["B", "A"], "largest_moves": "O by 0.8 Å", "r2SCAN_energies_along_it_eV": [0.06, 0.08, 0.12, 0.06, 0.0]}], "a_sequence_of_hops_that_repeats": [1, 2, 3, 4, 5, 5, 4, 3, 2, 1, 6, 7], "at_the_highest_saddle": "Nearest to the guest are 1 O at 2.04 Å and 1 O at 2.51 Å."}, "r2SCAN_as_relaxed_by_sites_in_the_supercell_eV": {"96": 1.63, "240": 1.67, "96, for the larger cell's form and saddle": 1.47}, "structures": {"about": "The cells are the host's r²SCAN ones. The atoms are those within 4.5 Å of the guest, in Å from it, as r²SCAN relaxed them. The saddle needn't lie beside the lowest form.", "space_group": "P2_1/c (14)", "conventional_cell_ang": [[5.154, 0.0, 0.0], [0.0, 5.226, 0.0], [-0.872, 0.0, 5.259]], "supercell_ang": [[-3.41, 10.451, -10.518], [3.41, 10.451, 10.518], [14.59, 0.0, 5.259]], "lowest_form": ["Sb 0.00 0.00 0.00", "O 0.82 -2.03 -0.03", "O 0.58 1.76 -1.22", "Zr 2.45 0.01 -0.79", "O -2.06 -1.27 1.02", "O -1.67 -1.47 -1.68", "Zr -1.35 0.35 2.43", "O -0.26 2.10 1.86", "Zr -0.37 0.35 -2.79", "Zr -0.95 2.67 -0.19", "O 0.34 -0.87 2.75", "O 1.44 -0.67 -2.60", "O -2.59 1.43 0.81", "Zr -1.00 -2.94 -0.25", "O -2.05 1.46 -1.87", "Zr -3.08 -0.12 -0.66", "O 2.78 1.46 0.73", "Zr 1.55 -2.35 1.95", "O 3.17 -1.15 0.93", "O -0.20 -3.45 1.74", "Zr 1.56 3.01 2.00", "O 0.73 3.86 0.23", "O 3.28 1.51 -1.97", "O 0.78 1.77 -3.72", "O 2.23 1.44 3.36", "O 3.77 -1.33 -1.73", "O -0.58 0.97 4.33"], "highest_saddle": ["Sb 0.00 0.00 0.00", "O -1.99 0.34 0.25", "O 1.77 0.68 -1.64", "Zr 0.01 1.44 2.23", "Zr 1.24 -1.24 -2.07", "O 1.19 -0.45 2.42", "O -0.61 0.09 -2.71", "Zr -1.88 1.71 -1.26", "O -0.93 -2.73 0.54", "Zr -2.27 -1.33 1.46", "O -0.70 2.88 0.54", "O 2.29 -1.91 -0.47", "O -1.62 0.17 2.95", "O -0.30 -2.53 -2.29", "Zr 2.75 -1.28 1.60", "O -0.22 2.82 -2.24", "O 1.80 2.33 2.20", "O -3.09 -2.03 -0.50", "Zr 0.84 1.42 -3.51", "O 2.16 3.23 -0.48", "O 3.93 0.24 0.25", "Zr 3.40 1.76 -1.21", "O -3.66 0.62 -1.58", "O -1.11 -2.39 3.10", "O 1.77 -3.04 2.06", "Zr -1.86 -3.53 -1.16", "Zr 0.39 4.28 -0.74", "O -4.19 -0.40 1.25", "Zr -0.04 -3.99 1.84", "Zr -1.47 -1.37 -3.91", "O 0.55 1.01 4.28", "O 1.97 -0.37 -3.97", "O -1.21 2.92 3.15", "O -3.00 3.27 -0.51"]}, "warnings_in_any_run_including_those_set_aside": {"cutoff_below_recommended": "The cutoff of 420 eV is below the recommended 500 eV.", "changed_orbitals": "An atom's p, d or f electrons moved to other orbitals or atoms between two SCF runs.", "neb_end_point": "The last end point is at least 0.333 eV higher than another geometry on the same side of the energy maximum, so the barrier from this end point is underestimated.", "barrier_in_doubt": "The path is highest at an end point, so it has no barrier, to the accuracy of force_tolerance.", "neb_electronic_states": "The barrier may be based on energies from two different electronic states.", "lost_moment": "An atom or the cell lost its initial magnetic moment."}, "run_times": ["a first look at one charge, with several r²SCAN relaxations side by side, in our DFT code (97 atoms): 310 s on 16 vCPUs (AMD EPYC).", "a stretch of the search, which is many r²SCAN relaxations and elastic bands, in our DFT code, 7 runs (97 to 241 atoms): 438 to 6,992 s each on 16 vCPUs (AMD EPYC).", "r²SCAN single point, in our DFT code, 2 runs (97 atoms): 27 s each on 16 vCPUs (AMD EPYC).", "r²SCAN single point, at the higher cutoff and on the finer mesh, in our DFT code, 5 runs (241 atoms): 68 to 83 s each on 16 vCPUs (AMD EPYC).", "relaxations in r²SCAN and then in HSE06, in our DFT code, 3 runs (97 atoms): 112 to 124 s each on 16 vCPUs (AMD EPYC).", "elastic bands in r²SCAN and then in HSE06, with their ends' relaxations, in our DFT code, 2 runs (97 atoms): 870 to 997 s each on 16 vCPUs (AMD EPYC).", "HSE06 single point, in our DFT code (97 atoms): 69 s on 16 vCPUs (AMD EPYC).", "r²SCAN single points that test a closed shell against spin-polarised states, in our DFT code (241 atoms): 297 s on 16 vCPUs (AMD EPYC).", "r²SCAN and HSE06 single points that test a closed shell against spin-polarised states, in our DFT code, 2 runs (97 atoms): 391 to 456 s each on 16 vCPUs (AMD EPYC)."]}